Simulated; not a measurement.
{"formula": "Fe7Co", "space_group": "I4/mmm", "property": "relaxed structure and formation energy", "method": {"name": "r²SCAN", "program": "dft", "known_error": "On magnetic metals in our tests, it missed measured formation enthalpies by 0.08 eV per atom and volumes by 2% on average. Its competing phases and elements may have used one too. Put on one zero, their energies agreed within 0.13 meV per atom in nine of ten, but about one magnetic run in fifty ended in another state."}, "notes": ["A learned potential took the relaxation's first steps, and DFT finished it. No distortion of lower symmetry was looked for, except any that an order of spins or orbitals brings, so the crystal may be unstable against one.", "The hull is built from a list of measured and predicted phases of these elements, in the same method. Most of those were relaxed by a learned potential and then loosely by DFT, which in a few left the potential's cell as it was.", "In our tests the cohesive energies of 22 transition metals missed by 0.4 eV per atom on average, and a compound carries its elements' errors in proportion.", "The states at the Fermi level are averaged over about 0.1 eV.", "A label such as Fe1 counts that element's sites, in the structure's order.", "The formation energy is relative to ferromagnetic bcc Fe and ferromagnetic fcc Co (lower in r²SCAN than its usual form).", "r²SCAN puts the magnetic metals Cr, Fe and Co too low in energy beside many of their compounds, so one that has been made can seem unstable, most of all where that element is among its competing phases. In our tests, the formation energies of CoSb, Co₂P, Zr₂Co, HfCo₂, FeGe, FeSi and Cr₃Si lay about 0.1 to 0.2 eV per atom above measured ones, but those of Pt's alloys with Cr or Fe (CrPt₃, FePt, FePt₃ and Fe₃Pt) lay about as far below.", "r²SCAN can give a metal moments that are too large, or that the real one lacks, and can choose the wrong order."], "values": {"formation_energy_eV_per_atom": -0.063, "energy_above_hull_meV_per_atom": 5, "cohesive_energy_eV_per_atom": 4.74, "band_gap_eV": 0.0, "states_at_fermi_level_per_eV_per_atom": 0.59, "unenhanced_sommerfeld_coefficient_mJ_per_K2_per_mol_of_atoms": 1.4, "density_g_per_cm3": 8.06, "volume_Å3_per_atom": 11.59, "magnetic_order": "ferromagnetic", "kind_of_order_is_decided_in_this_method": true, "net_moment_μB_per_formula_unit": 20.3, "dimensions_of_bonding": 3, "is_polar": false, "nearest_neighbours_Å": {"Fe–Co": 2.46, "Fe–Fe": 2.46}, "neighbours": {"Fe1": "10 Fe (8 at 2.46 and 2 at 2.83 Å) and 4 Co at 2.85 Å", "Fe2": "13 Fe (8 at 2.47 to 2.50 and 5 at 2.83 to 2.85 Å) and 1 Co at 2.88 Å", "Fe3": "12 Fe (6 at 2.46 to 2.50 and 6 at 2.81 to 2.90 Å) and 2 Co at 2.46 Å", "Co": "14 Fe (8 at 2.46, 4 at 2.85 and 2 at 2.88 Å)"}, "lowest_mixture_of_other_formulas": [{"formula": "Fe4Co", "space_group": "I4/mmm", "share_of_atoms": 0.625, "formation_energy_eV_per_atom": -0.109, "structure_is_from": "Alexandria"}, {"formula": "Fe", "share_of_atoms": 0.375}], "energy_above_that_mixture_meV_per_atom": 5}, "structure": {"cell": {"a": 4.028, "c": 11.426}, "sites": [["Fe", "2a", 0, 0, 0], ["Fe", "4e", 0, 0, 0.248], ["Fe", "8g", 0, 0.5, 0.123], ["Co", "2b", 0, 0, 0.5]], "relaxed_in": "r²SCAN", "before_relaxation": {"source": "a calculated one from the Alexandria database", "space_group": "I4/mmm", "cell": {"a": 4.017, "c": 11.409}, "sites": [["Fe", "2a", 0, 0, 0], ["Fe", "4e", 0, 0, 0.2492], ["Fe", "8g", 0, 0.5, 0.1244], ["Co", "2b", 0, 0, 0.5]]}}, "notes_on_the_results": {"notes": ["Another structure of this formula, one from the Materials Project in space group Im-3m, lies 3 meV per atom above the crystal, which counts as a tie, and has nearly the same volume."]}, "run_times": {"relaxation_and_ground_state": ["The learned potential PET-OMat, first guess at the structure, which DFT may not use (8 atoms): 9 s on 4 vCPUs (Intel Xeon).", "r²SCAN single point, 14 runs: from 9 s (8 atoms, 100 k-points, spin-polarised) to 24 s (8 atoms, 400 k-points, spin-polarised, light settings) on 4 vCPUs (AMD EPYC), summing to 3.7 min.", "r²SCAN single point, 17 runs (16 atoms, spin-polarised): from 8 s to 16 s (both of those: 200 k-points, light settings) on 16 vCPUs (AMD EPYC), summing to 3.6 min.", "r²SCAN relaxation, 4 runs (spin-polarised): from 11 s (8 atoms, 400 k-points, 6 steps) to 44 s (16 atoms, 200 k-points, 9 steps) on 16 vCPUs (AMD EPYC), summing to 88 s.", "r²SCAN single point, 5 runs (8 atoms, 400 k-points, spin-polarised, light settings): 26 s to 4.7 min each on 4 vCPUs (AMD EPYC), summing to 12 min.", "r²SCAN single point, 5 runs (spin-polarised, light settings): from 80 s to 2.6 min (both of those: 16 atoms, 196 k-points) on 16 vCPUs (AMD EPYC), summing to 10 min.", "r²SCAN single point, with its SCF unconverged, 5 runs (spin-polarised, light settings): from 4.0 min (8 atoms, 400 k-points) to 5.6 min (16 atoms, 196 k-points) on 4 vCPUs (AMD EPYC), summing to 25 min.", "r²SCAN single point with band energies (8 atoms, 864 k-points, bands at 187 k-points, spin-polarised): 14 s on 16 vCPUs (AMD EPYC).", "Together these used 6.8 vCPU-hours."]}}